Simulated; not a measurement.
{"compound": "Zn(C10H18NO)2", "formula": "C20H36N2O2Zn", "g_per_mol": 401.9, "ligands_with_charges_guessed_from_their_bond_lengths": {"C10H18NO": "CCC(CC)N=C(C)C=C(C)[O-], bound by 1 N and 1 O"}, "crystal": "The start is a measured structure (at 293 K, Matthews et al., 2006, doi:10.1107/S1600536806010476; COD 2208545). As it's used here, it's in P2_1/c and is made of molecules, with 4 C20H36N2O2Zn in a primitive cell.", "method": "Plane-wave PAW DFT in VASP 6.6.1, at 520 eV, without spin–orbit coupling. rev-vdW-DF2 relaxed the crystal, with its cell and in its starting symmetry unless a mode at Γ proved clearly unstable, and the free molecule. r²SCAN-D4, r²SCAN+rVV10 and, in all but the dearest crystals, PBE0-D4 are single points on those structures. The compound is taken to stay this crystal and to evaporate whole: melting, other crystal forms, the loss of a ligand and decomposition weren't calculated, so a value doesn't show that it can be sublimed. Each molecule is in a cube that keeps it over 9 Å from its images, with a dipole correction. The crystal's k-mesh is 2×2×1 for its energies, in a primitive cell of 8.3×12.5×20.2 Å, and repeats over at least 10.5 Å for its relaxation. PBE0's exact exchange is cut off at 7 Å in both phases. No larger or smaller molecule was tried in the vapour. Its vibrations weren't calculated, so it has no vapour pressure, and the crystal's stability is untested.", "known_errors": ["In a check against measurements, rev-vdW-DF2 met our marks for enthalpies and temperatures, but missed our mark for changes between like compounds. They're mostly halides, carbonyls, cyclopentadienyls and β-diketonates, with no amide or alkoxide. Some vibrations, single points and gases' shapes were redone after its first scores.", "On 69 measured crystals the enthalpy's mean error was 13% in rev-vdW-DF2, 13% in r²SCAN-D4, 19% in r²SCAN+rVV10 and 11% in PBE0-D4, with biases of +8%, +3%, +17% and +3%. Part of that is the measurements', as two of one compound differ by 13% on average, in the 39 that have several. In rev-vdW-DF2 the change between 92 like pairs was off by 14 kJ/mol (81% of its mean size), with the right sign in 40 of the 53 changes of 10 kJ/mol or more.", "On 29, the kelvins at which a measured pressure is reached were off by 8%, 12%, 8% and 12%, in that order of methods, and the pressures by a mean 1.0, 1.6, 1.0 and 1.7 powers of ten. For the 16 metal-organics, hypothetical packings included, log10 of the calculated pressure over the measured one averaged +1.2, +1.9, +0.1 and +2.4, and 9 M(acac)3's entropies of sublimation were 12 to 20% too high, which r²SCAN+rVV10's high enthalpies offset.", "Hypothetical packings were off by 24% in 25 enthalpies and 15% in 6 temperatures, in rev-vdW-DF2. The worst temperature, ZrBr4's, was off by -44%.", "A second DFT program, our DFT code, repeated 44 early crystals' static energies on the same structures. It differed by a mean 1.5% in r²SCAN+rVV10, but was always lower in rev-vdW-DF2: by 4 to 7% for compounds with carbon, and by up to 18% for halides.", "In small crystals, 680 eV (six tested) or finer grids (five) moved the static energies by 0.6% at most. Another 3 Å on the least vacuum and the mesh's least repeat (eleven) moved them by up to 0.3%, or 2% in SbI3. A larger cell for the vibrations moved six crystals' entropies by up to 1.6%, and their lowest optical modes by up to 7%, but in 39 whose first cell had forces of over 0.04 eV/Å it moved the entropy by up to 6%, and in 17 of those a low mode by 10 to 58%. ", "For a random 30 early molecules of over 35 atoms, a longer search of the gas's shapes, from another seed, gained at most 0.6 kJ/mol (0.3% of the static energy). "], "spin": {"net_unpaired_electrons": "0", "about": "No other spin of the crystal's own molecule was calculated."}, "sublimation": [{"change": "Zn(C10H18NO)2, crystal → Zn(C10H18NO)2, gas", "static_energy_kJ_per_mol": {"rev-vdW-DF2": 141.3, "r²SCAN-D4": 124.8, "r²SCAN+rVV10": 144.0, "PBE0-D4": 118.4, "range": "25.6 kJ/mol, 19% of their mean size"}, "enthalpy_at_298_K_kJ_per_mol_guessed_as_2RT_less": {"rev-vdW-DF2": 136.3, "r²SCAN-D4": 119.8, "r²SCAN+rVV10": 139.1, "PBE0-D4": 113.4, "range": "25.7 kJ/mol, 20% of their mean size"}}], "parts_of_the_first_static_energy_kJ_per_mol": {"parting_the_rigid_molecules_in_rev-vdW-DF2": 149.4, "their_relaxing_in_the_gas_in_rev-vdW-DF2": -8.1, "the_D4_term_of_r²SCAN-D4": 85.8, "the_D4_term_of_PBE0-D4": 136.1}, "in_rev-vdW-DF2": {"mean_bonds_Å": {"measured": {"Zn–O": 1.948, "Zn–N": 2.015}, "relaxed_crystal": {"Zn–O": 1.973, "Zn–N": 2.004}, "gas": {"Zn–O": 1.966, "Zn–N": 1.994}}, "crystal": {"density_g_per_cm3": 1.282, "short_contacts_between_molecules_Å": {"C···H": 2.55, "H···H": 2.13, "O···H": 2.48, "Zn···C": 4.12}, "space_group": "P2_1/c", "hall_symbol": "-P 2ybc", "cell_Å_and_degrees": [8.308, 12.491, 20.249, 90.0, 97.831, 90.0], "fractional_sites": "Zn 0.7412 0.1658 0.3337; O 0.5839 0.1856 0.2526; O 0.6605 0.0645 0.3965; N 0.7308 0.3144 0.3703; N 0.9370 0.0826 0.3160; C 0.5763 0.3766 0.2669; C 0.9118 0.9669 0.4106; C 0.5432 0.2815 0.2317; C 0.7612 0.9961 0.4280; C 0.6582 0.3922 0.3328; C 0.9895 0.0018 0.3556; C 0.4530 0.2877 0.1620; C 0.7030 0.9447 0.4879; C 0.6585 0.5069 0.3573; C 0.1403 0.9390 0.3451; C 0.5377 0.3383 0.4884; C 0.0784 0.3263 0.5149; C 0.2519 0.2178 0.3347; C 0.8319 0.0173 0.1725; C 0.7029 0.2849 0.4889; C 0.9805 0.2921 0.4490; C 0.1092 0.2247 0.2788; C 0.9127 0.1234 0.1948; C 0.8059 0.3350 0.4392; C 0.0261 0.1164 0.2613; H 0.5295 0.4492 0.2412; H 0.9776 0.9062 0.4423; H 0.3380 0.2427 0.1584; H 0.5272 0.2494 0.1274; H 0.4265 0.3707 0.1465; H 0.6757 0.0072 0.5231; H 0.7928 0.8893 0.5138; H 0.5881 0.9015 0.4727; H 0.6036 0.5142 0.4036; H 0.5894 0.5581 0.3194; H 0.7836 0.5382 0.3679; H 0.1262 0.9007 0.2957; H 0.1636 0.8756 0.3828; H 0.2489 0.9904 0.3483; H 0.4649 0.2963 0.5218; H 0.4675 0.3378 0.4381; H 0.5514 0.4221 0.5055; H 0.2070 0.3041 0.5168; H 0.0340 0.2891 0.5583; H 0.0729 0.4140 0.5211; H 0.3045 0.2976 0.3464; H 0.3494 0.1668 0.3202; H 0.2146 0.1845 0.3806; H 0.7546 0.0255 0.1239; H 0.7546 0.9879 0.2087; H 0.9241 0.9553 0.1671; H 0.6865 0.1991 0.4768; H 0.7716 0.2907 0.5395; H 0.9777 0.2036 0.4447; H 0.0415 0.3218 0.4075; H 0.1513 0.2576 0.2334; H 0.0160 0.2812 0.2921; H 0.8193 0.1850 0.1986; H 0.9871 0.1520 0.1571; H 0.8132 0.4221 0.4487; H 0.1216 0.0573 0.2547"}, "gas": {"Zn(C10H18NO)2": {"search": "The learned potential OrbMol-v2 relaxed 40 shaken starts, with any groups turned, and no other isomer tried. DFT relaxed the shape that it has in the crystal's start, and the potential's lowest. They ended within 0.3 kJ/mol.", "ligand_atoms_at_bonding_distance": "Zn has 2 N and 2 O", "dipole_D": 2.87, "structure_Å": "Zn -0.401 0.329 0.071; O -1.238 1.573 -1.215; O -1.160 0.607 1.852; N 1.456 1.017 -0.107; N -1.009 -1.552 -0.230; C 0.883 2.133 -2.184; C -2.127 -1.588 1.931; C -0.516 2.136 -2.124; C -1.847 -0.318 2.441; C 1.806 1.696 -1.190; C -1.753 -2.163 0.681; C -1.297 2.860 -3.195; C -2.373 0.065 3.803; C 3.252 2.087 -1.435; C -2.284 -3.566 0.445; C 1.941 3.218 1.842; C 3.407 -0.999 2.522; C 1.320 -3.524 -0.503; C -2.583 -1.084 -2.735; C 1.960 1.731 2.189; C 2.417 -0.659 1.407; C 0.862 -2.492 -1.531; C -1.083 -1.369 -2.699; C 2.385 0.825 1.017; C -0.649 -2.216 -1.494; H 1.322 2.639 -3.044; H -2.731 -2.226 2.574; H -1.930 3.627 -2.723; H -1.977 2.150 -3.693; H -0.653 3.334 -3.947; H -2.952 -0.739 4.277; H -3.005 0.961 3.708; H -1.528 0.337 4.456; H 3.370 2.477 -2.452; H 3.930 1.228 -1.311; H 3.579 2.870 -0.733; H -2.941 -3.600 -0.439; H -2.865 -3.902 1.311; H -1.470 -4.287 0.277; H 2.942 3.578 1.550; H 1.615 3.816 2.707; H 1.247 3.427 1.014; H 3.471 -2.088 2.662; H 3.112 -0.560 3.486; H 4.419 -0.633 2.281; H 2.414 -3.647 -0.517; H 0.875 -4.511 -0.710; H 1.030 -3.229 0.517; H -2.854 -0.506 -3.632; H -2.896 -0.500 -1.857; H -3.164 -2.022 -2.755; H 0.959 1.414 2.529; H 2.658 1.560 3.026; H 1.398 -0.975 1.701; H 2.674 -1.238 0.505; H 1.123 -2.837 -2.547; H 1.393 -1.534 -1.381; H -0.512 -0.424 -2.704; H -0.782 -1.917 -3.610; H 3.410 1.113 0.722; H -1.170 -3.186 -1.575"}}}, "run_times": ["r²SCAN single point on a molecule, to choose its spin, in VASP (61 atoms): 59 s on 16 vCPUs (Intel Xeon).", "rev-vdW-DF2 relaxation of a crystal and its cell in VASP (244 atoms): 1,423 s on 32 vCPUs (AMD EPYC).", "single points on a crystal, up to r²SCAN+rVV10, in VASP (244 atoms): 642 s on 32 vCPUs (AMD EPYC).", "single points on a crystal, up to PBE0, in VASP (244 atoms): 4,459 s on 32 vCPUs (Intel Xeon).", "rev-vdW-DF2 single point on a molecule in its crystal's shape, in VASP (61 atoms): 185 s on 16 vCPUs (AMD EPYC).", "a search of a molecule's shapes, with the learned potential OrbMol-v2 (61 atoms): 123 s on 8 vCPUs (Intel Xeon).", "rev-vdW-DF2 relaxation of a molecule in VASP, 2 runs (61 atoms): 1,068 to 1,312 s each on 16 vCPUs (AMD EPYC).", "single points on a molecule, up to r²SCAN+rVV10, in VASP (61 atoms): 667 s on 16 vCPUs (AMD EPYC).", "single points on a molecule, up to PBE0, in VASP (61 atoms): 407 s on 16 vCPUs (Intel Xeon)."]}